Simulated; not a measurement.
{"formula": "Rb2YBiSe4", "space_group": "P2/m", "property": "refractive index and optical absorption", "method": {"name": "r²SCAN+rVV10 by independent particles, moved to HSE06's gap, without excitons, local fields, phonons or spin–orbit coupling", "program": "dft", "known_error": "In our tests on 54 crystals with direct gaps over 1.2 eV, it missed the refractive index measured below the gap by 3% on average, while Abbe numbers were about a quarter too high, and absorption near the edge was often only half the measured."}, "notes": ["If p, d or f levels of Bi form a band edge, spin–orbit coupling mixes them, which can shrink the spread between polarisations.", "The onsets share the error of HSE06's gap. In our tests on 56 compounds of Tl, Pb or Bi, HSE06 without spin–orbit coupling missed the measured gap by 0.5 eV on average, and was usually too wide.", "Coordinates of k are in the reciprocal axes of the conventional cell.", "The remaining notes are on the crystal's structure and ground state.", "Without spin–orbit coupling, the gap in r²SCAN+rVV10 of a compound of Pb, Bi or Po can be far wider than the real one, as it is in PbTe and Bi₂Te₃.", "With spin–orbit coupling a gap in r²SCAN+rVV10 is usually too narrow, so it needn't be nearer the real one than the gap without."], "caution": "Some of these results are doubtful; see the notes after them.", "structure": {"cell": {"a": 7.389, "b": 4.238, "c": 8.263, "beta": 107.09}, "sites": [["Rb", "1a", 0, 0, 0], ["Rb", "1e", 0.5, 0.5, 0], ["Y", "1f", 0, 0.5, 0.5], ["Bi", "1g", 0.5, 0, 0.5], ["Se", "2m", 0.227, 0, 0.6991], ["Se", "2n", 0.259, 0.5, 0.2973]], "relaxed_in": "r²SCAN+rVV10", "starting_structure": "a calculated one from the Alexandria database"}, "values": {"refractive_index_at_long_wavelengths": 2.58, "electronic_permittivity": 6.64, "refractive_index_at_589_nm": 2.85, "refractive_index_at_589_nm_by_polarisation": {"nearly perpendicular to the ab plane": 2.62, "at 5° from a": 2.95, "along b": 2.96}, "birefringence_at_long_wavelengths": 0.215, "birefringence_at_589_nm": 0.34, "abbe_number": null, "onset_of_direct_absorption_at_1_per_μm_eV": 2.73, "onset_above_band_gap_eV": 0.31, "onset_of_direct_absorption_at_10_per_μm_eV": 3.18, "direct_absorption_at_589_nm_per_μm": 0, "efficiency_of_an_ideal_solar_cell_0.5_μm_thick_by_direct_absorption_percent": 7.8}, "ground_state": {"method": "r²SCAN+rVV10", "program": "dft", "energy_above_hull_meV_per_atom": 0, "magnetic_order": "none"}, "notes_on_the_results": {"notes": ["Every transition is moved up by 0.31 eV, which makes the least direct gap 2.57 eV, as in HSE06. The band gap in HSE06 is 2.42 eV, and without phonons nothing is absorbed between the two.", "The transition across r²SCAN+rVV10's least direct gap, at the zone-boundary point k = (0.5, 0, 0), is allowed: its Kane energy 2|p|²/m is 1.62 eV, as a mean over polarisations.", "Some polarisation reaches 1 per μm at 2.60 eV, and at 3.02 eV all of them do, a spread of 0.42 eV. The first polarisation lies perpendicular to the bc plane and the last at 18° from c, 73° apart.", "Up to 10 eV, the mean ε₂, smoothed by 0.1 eV, has a peak of 13 at 3.7 eV.", "The mean index rises by 0.2914 from 656 to 486 nm, for an Abbe number of 6.4, which doesn't count, since the crystal absorbs at or near those wavelengths.", "Sunlight (AM1.5G) offers 7.2 mA/cm² above the band gap of 2.42 eV, of which a film 500 nm thick on a mirror, with no reflection at its front, absorbs 4.0 by direct transitions. With only the radiative loss of a perfect absorber with that gap, a film's efficiency would be 7.8%.", "Spin–orbit coupling, which is left out, narrows the least direct gap by 0.57 eV, and may move the onsets by as much. The absorption at 589 nm could then be much stronger. A solar cell's efficiency could be far from this one."]}, "run_times": {"this_property": ["HSE06 single point with band energies (8 atoms, 48 k-points, bands at 6 k-points): 42 s on 16 vCPUs (Intel Xeon).", "r²SCAN+rVV10 single point with independent-particle optics (8 atoms, 72 k-points, 36-point k-mesh for the optics, 103 bands, k·p interpolation between the k-points): 40 s on 4 vCPUs (AMD EPYC).", "r²SCAN+rVV10 single point with independent-particle optics (8 atoms, 72 k-points, 1 k-point for the optics, 21 empty bands): 20 s on 4 vCPUs (AMD EPYC).", "Together these used 15 vCPU-minutes."]}}